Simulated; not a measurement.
{"formula": "Al5Sb3Te3", "space_group": "Pmm2", "property": "Seebeck coefficient against doping and temperature", "of": {"carriers": "electrons"}, "method": {"name": "Boltzmann equation at a constant relaxation time, on HSE06's bands with spin–orbit coupling, as our own script fitted them to its levels and r²SCAN's", "program": "The DFT code and BoltzTraP2 26.3.1", "known_error": "In our only tests with gaps over 1 eV in r²SCAN, on three oxides and TiCoSb, whose gaps reach 2.2 eV, it fell short of all 14 measured coefficients, typically by a third. Our checks add no k-points between the lines that a note describes, so a value can occasionally be off by several times what they show, above all where many bands cross near an edge, as in a supercell."}, "notes": ["Each mass is that of one parabolic band with as many electrons and the same conductivity or Seebeck coefficient.", "The values without an axis are for grains of all orientations side by side.", "While one sign of carrier conducts, the coefficient depends on how the relaxation time changes with energy, and not on its length. The second set of values has scattering in proportion to the density of states, which in doped crystals missed measurements by more, nearly always falling short, and sometimes had the wrong sign.", "Doping only moves the Fermi level in the static crystal's bands, which is crude at 10²¹ per cm³. Phonon drag and polarons are left out, and whether the crystal can be so doped or so heated isn't calculated.", "The remaining notes are on the crystal's structure and ground state.", "Without spin–orbit coupling, a narrow gap in r²SCAN+rVV10 of a compound of Sb, Te, Hg or Tl can be too wide as well as too narrow."], "values": {"net_doping_per_cm3": [1e+18, 1e+19, 1e+20, 1e+21], "seebeck_coefficient_microvolt_per_K": {"300 K": [-435, -266, -140, -50], "600 K": [-605, -410, -232, -95], "900 K": [-681, -483, -293, -130]}, "seebeck_coefficient_with_scattering_by_density_of_states_microvolt_per_K": {"300 K": [-283, -103, -37, -28], "600 K": [-438, -246, -101, -48], "900 K": [-535, -340, -167, -69]}, "seebeck_coefficient_by_axis_microvolt_per_K": {"a": {"300 K": [-434, -263, -136, -52], "600 K": [-602, -407, -230, -97], "900 K": [-680, -483, -293, -134]}, "b": {"300 K": [-448, -278, -146, -47], "600 K": [-611, -415, -234, -93], "900 K": [-682, -485, -293, -129]}, "c": {"300 K": [-428, -263, -142, -50], "600 K": [-605, -411, -233, -93], "900 K": [-680, -482, -291, -125]}}, "conductivity_over_relaxation_time_1e18_per_ohm_m_s": {"300 K": [0.091, 0.84, 6.8, 56], "600 K": [0.068, 0.67, 6.3, 55], "900 K": [0.061, 0.6, 5.9, 53]}, "conductivity_over_relaxation_time_by_axis_1e18_per_ohm_m_s": {"a": {"300 K": [0.13, 1.3, 9.8, 79], "600 K": [0.098, 0.97, 9.0, 78], "900 K": [0.087, 0.86, 8.4, 76]}, "b": {"300 K": [0.059, 0.56, 4.9, 40], "600 K": [0.048, 0.48, 4.6, 40], "900 K": [0.044, 0.44, 4.3, 38]}, "c": {"300 K": [0.078, 0.71, 5.7, 48], "600 K": [0.058, 0.57, 5.4, 47], "900 K": [0.051, 0.51, 5.0, 45]}}, "undoped_seebeck_coefficient_microvolt_per_K": {"900 K": -357}, "undoped_seebeck_coefficient_with_scattering_by_density_of_states_microvolt_per_K": {"900 K": -312}, "undoped_seebeck_coefficient_by_axis_microvolt_per_K": {"a": {"900 K": -64}, "b": {"900 K": -1035}, "c": {"900 K": -660}}, "undoped_conductivity_over_relaxation_time_1e18_per_ohm_m_s": {"900 K": 0.0012}, "undoped_conductivity_over_relaxation_time_by_axis_1e18_per_ohm_m_s": {"a": {"900 K": 0.0021}, "b": {"900 K": 0.00056}, "c": {"900 K": 0.0008}}, "undoped_carriers_of_each_sign_per_cm3": {"900 K": 1.3e+16}, "fermi_level_above_the_conduction_band_bottom_eV": {"300 K": [-0.05, 0.02, 0.1, 0.29], "600 K": [-0.19, -0.07, 0.06, 0.28], "900 K": [-0.37, -0.19, 0.0, 0.26]}, "conductivity_mass_in_electron_masses": {"300 K": [0.31, 0.33, 0.41, 0.51], "600 K": [0.41, 0.42, 0.45, 0.51], "900 K": [0.47, 0.47, 0.48, 0.53]}, "seebeck_mass_in_electron_masses": {"300 K": [0.63, 0.78, 1.2, 1.7], "600 K": [1.2, 1.2, 1.4, 1.7], "900 K": [1.4, 1.4, 1.5, 1.7]}, "highest_power_factor_over_relaxation_time_1e10_W_per_m_K2_s": {"300 K": 15, "600 K": 50, "900 K": 89}, "doping_at_that_power_factor_per_cm3": {"300 K": 5e+20, "600 K": 8e+20, "900 K": 1e+21}, "seebeck_coefficient_at_that_power_factor_microvolt_per_K": {"300 K": -71, "600 K": -108, "900 K": -132}, "with_a_coefficient_of_at_least_100_microvolt_per_K": {"highest_power_factor_over_relaxation_time_1e10_W_per_m_K2_s": {"300 K": 14}, "doping_at_that_power_factor_per_cm3": {"300 K": 2e+20}, "seebeck_coefficient_at_that_power_factor_microvolt_per_K": {"300 K": -101}}, "gap_of_these_bands_eV": 1.43}, "structure": {"cell": {"a": 4.283, "b": 12.847, "c": 6.114}, "sites": [["Al", "1a", 0, 0, 0], ["Al", "2g", 0, 0.342, 0.0114], ["Al", "2h", 0.5, 0.1699, 0.5034], ["Sb", "1c", 0.5, 0, 0.2555], ["Sb", "2g", 0, 0.1724, 0.7588], ["Te", "1b", 0, 0.5, 0.757], ["Te", "2h", 0.5, 0.3457, 0.2786]], "relaxed_in": "r²SCAN+rVV10", "starting_structure": "a calculated one from the Alexandria database"}, "ground_state": {"method": "r²SCAN+rVV10", "program": "dft", "energy_above_hull_meV_per_atom": 7, "magnetic_order": "none"}, "notes_on_the_results": {"notes": ["The bands are r²SCAN's, corrected by a fit to HSE06's own levels at 38 k-points. Near the edges the fit misses a point that is left out of it by about 4 meV, on average.", "The bands have a gap of 1.43 eV, against a gap of 1.15 eV in r²SCAN with spin–orbit coupling.", "The sums count the calculated bands' states within 1.2 eV of the band edges, with BoltzTraP2's limit on the Fermi function's argument (fd._FD_XMAX) set to 60. For the second set, our script finds the mean squared velocity at each energy in bins of 0.005 meV, on up to eight randomly shifted k-meshes.", "BoltzTraP2 interpolated the bands from 1,508 k-points that symmetry leaves distinct, and misses further points near the edges by about 1 meV. The crystal's lattice planes lie up to 12.8 Å apart, so each k-point near a band edge was put on a line of 16 across the zone, at right angles to those planes. As a check, the sums were repeated with lines of half as many, and with a Fourier series that is smoother from one line to the next, each time with other random shifts. That changes the given tables of Seebeck coefficients and conductivities by 1% or less, with a coefficient's size taken as at least 86 μV/K and at most 500.", "The undoped values hang on the gap, and the coefficient above all on the assumption that electrons and holes have the same relaxation time. At 900 K they hold only for a perfect crystal, since a real one's defects can outnumber so few carriers. At 300 and 600 K so few carriers cross the gap that they aren't given.", "The highest power factor is sought among the dopings of 10¹⁷ to 10²¹ per cm³ that give the coefficient the carriers' own sign, and leave the Fermi level within 0.5 eV of the gap. At 300 K its coefficient is under 100 μV/K in size, so the carriers' own conduction of heat would leave a poor thermoelectric."]}, "run_times": {"this_property": ["r²SCAN single point, 2 runs (11 atoms): 6 s (30 k-points) and 12 s (120 k-points) on 4 vCPUs (AMD EPYC).", "r²SCAN single point with band energies, 3 runs (11 atoms, 30 k-points): from 13 s (bands at 32 k-points) to 35 s (bands at 72 k-points) on 4 vCPUs (Intel Xeon), summing to 62 s.", "r²SCAN+SOC single point with band energies, 9 runs (11 atoms, 30 k-points): from 11 s (bands at 8 k-points) to 56 s (bands at 118 k-points) on 16 vCPUs (AMD EPYC), summing to 4.6 min.", "Gaussian-process model of a hybrid's correction to the bands, 3 runs: 3 to 4 s each on 4 vCPUs (AMD EPYC), summing to 10 s.", "HSE06+SOC single point with band energies, 2 runs (11 atoms, 18 k-points, light settings): 1.8 min (bands at 12 k-points) and 4.5 min (bands at 18 k-points) on 16 vCPUs (AMD EPYC).", "r²SCAN+SOC single point with band energies, 9 runs (11 atoms, 30 k-points): from 91 s (bands at 123 k-points) to 3.5 min (bands at 124 k-points) on 16 vCPUs (Intel Xeon), summing to 21 min.", "BoltzTraP2, band interpolation and Boltzmann transport, 3 runs (11 atoms, 22 bands): from 36 s (1,508 irreducible k-points) to 42 s (853 irreducible k-points) on 4 vCPUs (AMD EPYC), summing to 1.9 min.", "Together these used 8.8 vCPU-hours."]}}